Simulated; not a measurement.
{"formula": "Sc6AsSe3S2", "space_group": "C2/m", "property": "plasma frequency and Fermi velocity", "method": {"name": "r²SCAN", "program": "The DFT code and BoltzTraP2 26.3.1", "known_error": "In our tests on 28 metals, its plasma frequencies missed the measured ones by 13% in the median and were mostly too high, most of all in the magnets Fe and FeSn, at 1.7 and 2.6 times the measured."}, "notes": ["BoltzTraP2 interpolated the bands from 2001 irreducible k-points. The sums over the Fermi surface are at 300 K, without spin–orbit coupling. The plasma frequency is Drude's, unscreened. All electrons are taken to have one mean free path λ, which isn't calculated. Correlations that make electrons heavier are left out."], "values": {"plasma_frequency_eV": 3.41, "rms_fermi_velocity_1e5_m_per_s": 4.25, "resistivity_times_mean_free_path_1e-16_ohm_m2": 19.6, "lowest_plasma_frequency_eV": 2.6, "highest_plasma_frequency_eV": 3.83, "resistivity_times_mean_free_path_along_best_axis_1e-16_ohm_m2": 16.2, "resistivity_times_mean_free_path_along_worst_axis_1e-16_ohm_m2": 30.0}, "structure": {"cell": {"a": 6.562, "b": 11.371, "c": 6.65, "beta": 109.21}, "sites": [["Sc", "4i", 0.2666, 0, 0.7744], ["Sc", "8j", 0.246, 0.1703, 0.2254], ["As", "2a", 0, 0, 0], ["Se", "2d", 0, 0.5, 0.5], ["Se", "4h", 0, 0.1653, 0.5], ["S", "4g", 0, 0.3331, 0]], "relaxed_in": "r²SCAN", "starting_structure": "a calculated one from the Alexandria database"}, "ground_state": {"method": "r²SCAN", "program": "dft", "energy_above_hull_meV_per_atom": 32, "magnetic_order": "none"}, "notes_on_the_results": {"notes": ["The plasma frequency is 3.83 eV at 6° from the normal to the bc plane, 3.66 along b and 2.60 at 6° from c, with a root mean square of 3.41. On their own k-mesh, these sums have 0.48 states per eV and atom at the Fermi level.", "The resistivity times λ is 16.2 × 10⁻¹⁶ Ω m² at 6° from the normal to the bc plane, 17.1 along b and 30.0 at 6° from c, with a harmonic mean of 19.6."]}, "run_times": {"this_property": ["r²SCAN single point with band energies, 8 runs (12 atoms, 192 k-points): from 12 s (bands at 94 k-points) to 40 s (bands at 1,000 k-points) on 16 vCPUs (AMD EPYC), summing to 3.1 min.", "BoltzTraP2, band interpolation and Boltzmann transport, 4 runs (12 atoms, 6 bands): from 3 s (94 irreducible k-points) to 22 s (2,001 irreducible k-points) on 4 vCPUs (AMD EPYC), summing to 34 s.", "Together these used 51 vCPU-minutes."]}}